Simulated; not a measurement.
{"material": "Pd(111) on InTaO₄(−111) (wolframite structure)", "family": "metal films on oxides and halides", "design": {"metal": "Pd(111)", "substrate": "InTaO4(-111)"}, "interface": "Pd(111) on InTaO₄(−111) (wolframite structure)", "metal_structure": "fcc", "model": "A clean film on a clean face, at 0 K. It is strained to a common cell with at least six of its atoms to a layer, and never to a smaller one or a multiple of that, even where the two lattices match, so it usually meets the face at many different sites. The work of adhesion is the work to part them, or twice the metal's surface energy if that is less. The contact angle follows from it by the Young–Dupré equation.", "method": "r²SCAN+rVV10 with PAW at 450 eV, in the DFT code. The learned potential PET-MAD searched for the face's reconstruction and the film's placing, and DFT relaxed the lowest that it found, with the ceramic's lower half held and the film's outer layers rigid. There is no dipole correction. Each material's crystal and surface energy, and an insulator's band edges, were calculated once beforehand, and aren't among this design's timed runs.", "check_against_measurements": {"summary": "The work of adhesion was compared with published wetting, mostly read at second hand (Harding 1970, Ogino 1973, Li 1992, Gladkikh 2015, and others). Nearly all is of liquid drops, whose works were divided by 0.78, the median ratio of the liquids' measured tensions to the calculated surface energies. On 46 pairs, changes were 0.73 J/m² off, against 0.84 for predicting none, but changes of substrate alone were no better than predicting none, and Fe, Co and Ni on silica came out about 1 J/m² too low. So the least change is supported only for a change of metal. A single contact angle, fitted to all pairs, does better, at 0.60. Pairs that reacted in the laboratory were left out, though some are allowed here, such as Ti on MgO. The angle was not scored, and the height and the barrier are unchecked. Three pairs that were found later, on Y₂O₃ and BaTiO₃, were missed by 0.4 to 0.6 J/m², and leave those figures nearly as they are. Only 16 of the listed crystals were compared, so the rest are unchecked, as are films of Sb, Bi and compounds.", "properties": {"work of adhesion": {"bar": "missed, with an error in a change of 0.73 J/m² where at most 0.45 was allowed, and 73% of signs right where 80% were needed", "least_change_taken_as_resolved": "0.8 J/m²"}}, "failed": {"a work of adhesion's change between two substrates": "an error in a change of 0.68 J/m², against a bar of 0.45 and 0.60 for predicting no change"}}, "warnings": ["There is no Hubbard U, and no spin unless the metal is a magnet, so electrons that pass to the oxide's cations are poorly described."], "work_of_adhesion_J_per_m2": 1.25, "work_to_part_J_per_m2": 1.25, "work_to_part_before_sides_relax_J_per_m2": 1.7, "work_to_part_by_PET_MAD_J_per_m2": 0.82, "given_back_as_sides_relax_J_per_m2": {"film": 0.05, "ceramic": 0.41}, "contact_angle_degrees": 110, "metal_surface_energy_J_per_m2": 1.89, "ceramic_surface_energy_mean_of_both_faces_J_per_m2": 1.31, "first_layer_above_highest_ceramic_atom_angstrom": 1.85, "first_layer_to_nearest_ceramic_atom": {"Pd–O": {"least_angstrom": 2.05, "mean_angstrom": 2.63, "film_atoms": 15, "film_atoms_near_the_least": 6, "near_means_within_angstrom": 0.35}, "Pd–Ta": {"least_angstrom": 2.77, "mean_angstrom": 3.55, "film_atoms": 15, "film_atoms_near_the_least": 3, "near_means_within_angstrom": 0.35}, "Pd–In": {"least_angstrom": 2.75, "mean_angstrom": 3.46, "film_atoms": 15, "film_atoms_near_the_least": 4, "near_means_within_angstrom": 0.35}}, "in_the_top_angstrom_of_a_cell_of_the_bare_face": "5 O, 1 In and 1 Ta", "area_angstrom2": 94.8, "film_principal_strains": [0.0293, -0.0634], "angle_as_laid_between_film_shortest_in_plane_bond_and_face_shortest_repeat_degrees": 0.0, "k_mesh": [3, 2, 1], "electron_barrier_with_HSE06_edges_eV": 2.51, "ceramic_HSE06_gap_on_its_mesh_eV": 5.46, "barrier_range_over_the_middle_atoms_eV": 0.77, "barrier_definition": "The bulk's HSE06 conduction edge, lined up on the electrostatic potential at the slab's middle atoms, less the slab's r²SCAN+rVV10 Fermi level. The range is the span of those atoms' line-ups. That span is between single sites of a thin, relaxed slab, and isn't the mean's error. In 173 test designs the innermost atoms alone moved the mean by at most about 0.25 eV.", "bulk_HSE06_and_r2SCAN_edges_seconds_on_16_CPUs": 35, "crystals": ["InTaO₄ is indexed in P2/c, with a = 4.831 Å, b = 5.777 Å, c = 5.155 Å, β = 91.3°, as DFT relaxed it. It started from the Crystallography Open Database's entry 4329321, which PET-MAD relaxed first."], "structure_relaxed_by_PET_MAD": {"cell_angstrom": [[-3.724, 6.789, 0.0], [-10.245, -6.789, 0.0], [0.0, 0.0, 27.92]], "elements": ["O", "O", "O", "O", "O", "O", "Ta", "Ta", "In", "In", "O", "O", "O", "O", "In", "In", "Ta", "Ta", "O", "O", "O", "O", "O", "O", "O", "O", "O", "O", "O", "O", "Ta", "Ta", "In", "In", "O", "O", "O", "O", "In", "In", "Ta", "Ta", "O", "O", "O", "O", "O", "O", "O", "O", "O", "O", "O", "O", "Ta", "Ta", "In", "In", "O", "O", "O", "O", "In", "In", "Ta", "Ta", "O", "O", "O", "O", "O", "O", "Pd", "Pd", "Pd", "Pd", "Pd", "Pd", "Pd", "Pd", "Pd", "Pd", "Pd", "Pd", "Pd", "Pd", "Pd", "Pd", "Pd", "Pd", "Pd", "Pd", "Pd", "Pd", "Pd", "Pd", "Pd", "Pd", "Pd", "Pd", "Pd", "Pd", "Pd", "Pd", "Pd", "Pd", "Pd", "Pd", "Pd", "Pd", "Pd", "Pd", "Pd", "Pd", "Pd", "Pd", "Pd", "Pd", "Pd", "Pd", "Pd", "Pd", "Pd", "Pd", "Pd", "Pd", "Pd", "Pd", "Pd", "Pd", "Pd", "Pd"], "positions_angstrom": [[-7.762, -0.587, 5.5], [-4.501, 6.202, 5.5], [-12.046, -0.513, 5.596], [-5.062, -0.513, 5.596], [-2.686, 1.535, 5.775], [-9.67, 1.535, 5.775], [-3.041, 5.149, 6.405], [-6.302, -1.64, 6.405], [-4.674, 1.454, 6.328], [-11.658, 1.454, 6.328], [-10.02, -4.792, 6.345], [-6.759, 1.997, 6.345], [-4.482, 3.676, 6.33], [-7.743, -3.113, 6.33], [-9.75, -2.668, 6.86], [-6.489, 4.12, 6.86], [-1.288, 0.797, 6.675], [-8.272, 0.797, 6.675], [-11.865, -2.718, 7.223], [-4.88, -2.718, 7.223], [-9.578, -0.674, 7.552], [-2.593, -0.674, 7.552], [-3.514, 6.26, 7.814], [-6.774, -0.529, 7.814], [-4.451, 1.274, 8.457], [-11.436, 1.274, 8.457], [-1.658, 1.378, 8.598], [-8.643, 1.378, 8.598], [-9.551, -3.354, 8.888], [-6.291, 3.434, 8.888], [-10.009, -0.038, 9.385], [-3.024, -0.038, 9.385], [-11.639, -3.452, 9.397], [-8.378, 3.337, 9.397], [-3.477, 3.83, 9.545], [-6.738, -2.958, 9.545], [-11.418, -1.26, 9.686], [-4.433, -1.26, 9.686], [-13.537, -0.793, 9.897], [-6.561, -0.771, 9.889], [-4.881, 2.593, 9.854], [-8.134, -4.19, 9.841], [-8.645, -0.851, 10.422], [-1.65, -0.835, 10.434], [-6.315, 1.219, 10.591], [-9.566, -5.6, 10.595], [-3.521, 1.295, 10.808], [-10.496, 1.295, 10.79], [-11.403, -3.63, 11.473], [-8.169, 3.181, 11.461], [-5.34, 3.253, 11.702], [-8.597, -3.555, 11.665], [-3.042, 5.293, 12.026], [-6.317, -1.425, 11.971], [-9.962, -5.004, 12.418], [-6.741, 1.816, 12.419], [-8.388, -1.638, 12.621], [-5.133, 5.179, 12.63], [-10.483, -1.091, 12.796], [-3.514, -1.089, 12.728], [-1.186, 0.619, 12.845], [-8.188, 0.63, 12.761], [-3.319, 1.062, 12.924], [-10.265, 1.086, 12.897], [-11.891, -2.453, 12.885], [-4.958, -2.404, 12.851], [-5.402, 1.014, 13.422], [-12.319, 0.98, 13.39], [-2.872, 3.027, 13.635], [-6.286, -3.678, 13.536], [-10.313, -3.592, 13.692], [-7.204, 3.2, 13.715], [-9.209, 0.754, 15.574], [-10.431, 3.069, 15.575], [-12.064, 0.826, 15.557], [-13.577, -1.453, 15.459], [-11.692, 5.303, 15.34], [-13.265, 3.134, 15.631], [-14.841, 0.786, 15.576], [-16.288, -1.488, 15.408], [-7.592, 2.999, 15.726], [-14.538, 5.366, 15.513], [-16.104, 3.064, 15.664], [-17.581, 0.731, 15.688], [-8.858, 5.246, 15.516], [-18.812, 3.04, 15.687], [-10.087, 7.491, 15.548], [-7.821, 1.411, 17.898], [-9.073, 3.681, 17.906], [-10.632, 1.422, 17.857], [-12.193, -0.806, 17.835], [-10.332, 5.93, 17.83], [-11.866, 3.687, 17.827], [-13.439, 1.452, 17.89], [-14.993, -0.818, 17.835], [-16.504, -3.076, 17.932], [-13.101, 5.942, 17.855], [-14.69, 3.721, 17.888], [-16.222, 1.445, 17.93], [-17.776, -0.853, 17.891], [-17.46, 3.731, 17.932], [-19.024, 1.417, 17.932], [-6.454, 2.116, 20.173], [-7.695, 4.379, 20.173], [-9.247, 2.116, 20.173], [-10.8, -0.146, 20.173], [-8.936, 6.642, 20.173], [-10.489, 4.379, 20.173], [-12.041, 2.116, 20.173], [-13.594, -0.146, 20.173], [-15.146, -2.409, 20.173], [-11.73, 6.642, 20.173], [-13.282, 4.379, 20.173], [-14.835, 2.116, 20.173], [-16.388, -0.146, 20.173], [-16.076, 4.379, 20.173], [-17.629, 2.116, 20.173], [-9.351, 0.608, 22.42], [-10.592, 2.871, 22.42], [-12.145, 0.608, 22.42], [-13.698, -1.655, 22.42], [-11.834, 5.133, 22.42], [-13.386, 2.871, 22.42], [-14.939, 0.608, 22.42], [-16.491, -1.655, 22.42], [-7.799, 2.871, 22.42], [-14.627, 5.133, 22.42], [-16.18, 2.871, 22.42], [-17.732, 0.608, 22.42], [-9.04, 5.133, 22.42], [-18.974, 2.871, 22.42], [-10.281, 7.396, 22.42]]}, "structure_relaxed_by_DFT": {"cell_angstrom": [[-3.724, 6.789, 0.0], [-10.245, -6.789, 0.0], [0.0, 0.0, 27.92]], "elements": ["O", "O", "O", "O", "O", "O", "Ta", "Ta", "In", "In", "O", "O", "O", "O", "In", "In", "Ta", "Ta", "O", "O", "O", "O", "O", "O", "O", "O", "O", "O", "O", "O", "Ta", "Ta", "In", "In", "O", "O", "O", "O", "In", "In", "Ta", "Ta", "O", "O", "O", "O", "O", "O", "O", "O", "O", "O", "O", "O", "Ta", "Ta", "In", "In", "O", "O", "O", "O", "In", "In", "Ta", "Ta", "O", "O", "O", "O", "O", "O", "Pd", "Pd", "Pd", "Pd", "Pd", "Pd", "Pd", "Pd", "Pd", "Pd", "Pd", "Pd", "Pd", "Pd", "Pd", "Pd", "Pd", "Pd", "Pd", "Pd", "Pd", "Pd", "Pd", "Pd", "Pd", "Pd", "Pd", "Pd", "Pd", "Pd", "Pd", "Pd", "Pd", "Pd", "Pd", "Pd", "Pd", "Pd", "Pd", "Pd", "Pd", "Pd", "Pd", "Pd", "Pd", "Pd", "Pd", "Pd", "Pd", "Pd", "Pd", "Pd", "Pd", "Pd", "Pd", "Pd", "Pd", "Pd", "Pd", "Pd"], "positions_angstrom": [[-7.762, -0.587, 5.5], [-4.501, 6.202, 5.5], [-12.046, -0.513, 5.596], [-5.062, -0.513, 5.596], [-2.686, 1.535, 5.775], [-9.67, 1.535, 5.775], [-3.041, 5.149, 6.405], [-6.302, -1.64, 6.405], [-4.674, 1.454, 6.328], [-11.658, 1.454, 6.328], [-10.02, -4.792, 6.345], [-6.759, 1.997, 6.345], [-4.482, 3.676, 6.33], [-7.743, -3.113, 6.33], [-9.75, -2.668, 6.86], [-6.489, 4.12, 6.86], [-1.288, 0.797, 6.675], [-8.272, 0.797, 6.675], [-11.865, -2.718, 7.223], [-4.88, -2.718, 7.223], [-9.578, -0.674, 7.552], [-2.593, -0.674, 7.552], [-3.514, 6.26, 7.814], [-6.774, -0.529, 7.814], [-4.451, 1.274, 8.457], [-11.436, 1.274, 8.457], [-1.658, 1.378, 8.598], [-8.643, 1.378, 8.598], [-9.551, -3.354, 8.888], [-6.291, 3.434, 8.888], [-10.009, -0.038, 9.385], [-3.024, -0.038, 9.385], [-11.639, -3.452, 9.397], [-8.378, 3.337, 9.397], [-3.477, 3.83, 9.545], [-6.738, -2.958, 9.545], [-11.418, -1.26, 9.686], [-4.433, -1.26, 9.686], [-13.545, -0.795, 9.91], [-6.56, -0.777, 9.899], [-4.883, 2.599, 9.858], [-8.138, -4.188, 9.846], [-8.65, -0.856, 10.415], [-1.656, -0.834, 10.427], [-6.309, 1.215, 10.583], [-9.563, -5.597, 10.589], [-3.514, 1.302, 10.793], [-10.494, 1.298, 10.782], [-11.4, -3.636, 11.466], [-8.166, 3.162, 11.455], [-5.343, 3.258, 11.69], [-8.601, -3.549, 11.662], [-3.046, 5.301, 12.012], [-6.324, -1.433, 11.967], [-9.955, -5.005, 12.417], [-6.737, 1.816, 12.408], [-8.386, -1.634, 12.632], [-5.12, 5.173, 12.688], [-10.483, -1.094, 12.799], [-3.513, -1.08, 12.699], [-1.18, 0.628, 12.836], [-8.181, 0.621, 12.743], [-3.314, 1.058, 12.902], [-10.252, 1.077, 12.88], [-11.902, -2.452, 12.867], [-4.947, -2.396, 12.839], [-5.392, 1.026, 13.415], [-12.302, 0.982, 13.378], [-2.887, 3.023, 13.598], [-6.278, -3.691, 13.517], [-10.329, -3.593, 13.683], [-7.204, 3.203, 13.69], [-9.168, 0.776, 15.564], [-10.4, 3.079, 15.548], [-12.014, 0.834, 15.533], [-13.532, -1.45, 15.42], [-11.664, 5.317, 15.345], [-13.215, 3.137, 15.598], [-14.803, 0.784, 15.551], [-16.256, -1.49, 15.4], [-7.565, 3.015, 15.696], [-14.477, 5.378, 15.498], [-16.055, 3.067, 15.628], [-17.55, 0.732, 15.662], [-8.832, 5.253, 15.468], [-18.78, 3.024, 15.663], [-10.062, 7.5, 15.536], [-7.823, 1.407, 17.864], [-9.076, 3.676, 17.871], [-10.639, 1.41, 17.821], [-12.191, -0.824, 17.796], [-10.323, 5.931, 17.794], [-11.867, 3.685, 17.792], [-13.434, 1.441, 17.849], [-14.976, -0.832, 17.799], [-16.504, -3.092, 17.898], [-13.108, 5.937, 17.822], [-14.686, 3.705, 17.85], [-16.209, 1.432, 17.887], [-17.761, -0.866, 17.84], [-17.456, 3.712, 17.891], [-19.017, 1.406, 17.889], [-6.477, 2.097, 20.119], [-7.719, 4.36, 20.119], [-9.271, 2.097, 20.119], [-10.824, -0.166, 20.119], [-8.96, 6.622, 20.119], [-10.512, 4.36, 20.119], [-12.065, 2.097, 20.119], [-13.618, -0.166, 20.119], [-15.17, -2.429, 20.119], [-11.754, 6.622, 20.119], [-13.306, 4.36, 20.119], [-14.859, 2.097, 20.119], [-16.411, -0.166, 20.119], [-16.1, 4.36, 20.119], [-17.653, 2.097, 20.119], [-9.375, 0.588, 22.366], [-10.616, 2.851, 22.366], [-12.169, 0.588, 22.366], [-13.721, -1.675, 22.366], [-11.858, 5.114, 22.366], [-13.41, 2.851, 22.366], [-14.963, 0.588, 22.366], [-16.515, -1.675, 22.366], [-7.822, 2.851, 22.366], [-14.651, 5.114, 22.366], [-16.204, 2.851, 22.366], [-17.756, 0.588, 22.366], [-9.064, 5.114, 22.366], [-18.998, 2.851, 22.366], [-10.305, 7.376, 22.366]]}, "run_times": ["search of a film's placings with PET-MAD (132 atoms): 97 s on 16 vCPUs (AMD EPYC).", "r²SCAN+rVV10 relaxation of a slab, 5 runs (60 to 132 atoms): 102 to 473 s each on 16 vCPUs (AMD EPYC, Intel Xeon).", "r²SCAN+rVV10 levels of a slab (132 atoms): 117 s on 16 vCPUs (AMD EPYC)."]}